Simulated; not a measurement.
{"formula": "C24H26N2O14Zn2", "space_group": "P-1", "property": "spin–orbit splittings at the band edges", "method": {"name": "r²SCAN with spin–orbit coupling", "program": "dft", "known_error": "In our tests on 11 semiconductors with no atom heavier than tellurium, r²SCAN's split-off energies were typically 5% under the measured ones (in Carrier and Wei, arXiv:cond-mat/0403409), while its gaps are usually too narrow, and its spin splittings have had only one test against measurement (Sakano et al., arXiv:1205.3005)."}, "notes": ["The bands, and so the gap, were made self-consistent with spin–orbit coupling, with no atom moved.", "The crystal has an inversion, which with time reversal keeps every level twofold, so no band's spins are split.", "Coordinates of k are in the reciprocal axes of the conventional cell.", "The remaining notes are on the crystal's structure and ground state.", "The gap in r²SCAN+rVV10 is typically 20 to 30% too narrow, by our tests."], "values": {"r²SCAN_gap_without_the_coupling_eV": 1.63, "r²SCAN_gap_with_the_coupling_eV": 1.63, "valence_top_at": "zone-boundary point k = (0.5, 0, −0.5)", "conduction_bottom_at": "zone-boundary point k = (0, 0.5, −0.5)", "valence_spin_splitting_meV": 0, "valence_spin_splitting_coefficient_α_eV_Å": 0, "conduction_spin_splitting_meV": 0, "conduction_spin_splitting_coefficient_α_eV_Å": 0}, "structure": {"cell": {"a": 7.607, "b": 8.282, "c": 10.552, "alpha": 107.93, "beta": 95.73, "gamma": 92.64}, "sites": [["N", "2i", 0.0819, 0.0972, 0.281], ["H", "2i", 0.0599, 1.0087, 0.604], ["H", "2i", 0.1171, 0.7355, 0.4438], ["H", "2i", 0.1209, 0.3817, 0.8656], ["H", "2i", 0.1587, 0.5115, 0.3183], ["H", "2i", 0.1935, 0.2114, 0.8783], ["H", "2i", 0.212, 0.2282, 0.1747], ["H", "2i", 0.2461, 0.7833, 0.7548], ["H", "2i", 0.2979, 0.0339, 0.9716], ["H", "2i", 0.3009, 0.2399, 0.6538], ["H", "2i", 0.3789, 0.1013, 0.5125], ["H", "2i", 0.4201, 0.1033, 0.8852], ["H", "2i", 0.4363, 0.7917, 0.6246], ["H", "2i", 0.4509, 0.7811, 0.8498], ["Zn", "2i", 0.1364, 0.8558, 0.1774], ["C", "2i", 0.0096, 0.8894, 0.6143], ["C", "2i", 0.017, 0.4163, 0.4538], ["C", "2i", 0.0424, 0.7352, 0.5258], ["C", "2i", 0.1073, 0.4014, 0.342], ["C", "2i", 0.1388, 0.2416, 0.26], ["C", "2i", 0.2264, 0.7119, 0.9299], ["C", "2i", 0.3206, 0.7118, 0.8107], ["C", "2i", 0.4154, 0.2172, 0.5977], ["C", "2i", 0.4209, 0.5277, 0.6175], ["C", "2i", 0.4402, 0.8293, 0.3123], ["C", "2i", 0.4611, 0.6627, 0.5697], ["C", "2i", 0.4605, 0.3631, 0.5479], ["O", "2i", 0.1003, 0.2562, 0.8264], ["O", "2i", 0.1749, 0.5831, 0.9547], ["O", "2i", 0.2075, 0.8638, 0.0067], ["O", "2i", 0.2833, 0.7575, 0.2954], ["O", "2i", 0.343, 0.1387, 0.9562], ["O", "2i", 0.3385, 0.5441, 0.73], ["O", "2i", 0.4779, 0.9411, 0.2603]], "relaxed_in": "r²SCAN+rVV10", "starting_structure": "a measured one from the Crystallography Open Database"}, "ground_state": {"method": "r²SCAN+rVV10", "program": "dft", "energy_above_hull_meV_per_atom": 169, "magnetic_order": "none"}, "notes_on_the_results": {"notes": ["Without the coupling, neither edge is a threefold level that lies clear of the other bands, so no split-off energy is given."]}, "run_times": {"this_property": ["r²SCAN single point, 2 runs (68 atoms): 10 s (18 k-points) and 26 s (72 k-points) on 16 vCPUs (AMD EPYC).", "r²SCAN single point with band energies, 2 runs (68 atoms, 18 k-points): 15 s (bands at 36 k-points) and 28 s (bands at 80 k-points) on 16 vCPUs (AMD EPYC).", "r²SCAN+SOC single point with band energies (68 atoms, 18 k-points, with a search for the band edges over many further k-points): 34 s on 16 vCPUs (AMD EPYC).", "Together these used 30 vCPU-minutes."]}}